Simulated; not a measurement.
{"formula": "Cs6Au3H2Cl", "space_group": "C2/m", "property": "electric field gradients and quadrupole couplings", "method": {"name": "r²SCAN+rVV10", "program": "dft", "known_error": "These runs use's own PAW data, which differ from the ground state's."}, "notes": ["The gradients are for atoms at rest. Vzz is the tensor's principal value of largest size. A coupling is the size of eQVzz/h, for the isotope's tabulated quadrupole moment Q (Stone, IAEA, INDC(NDS)-0833, 2021). A site's number counts its element's sites in the structure's order.", "Spin–orbit coupling is left out, which can move the gradients at and beside Au. In our tests it moved some heavy elements' by next to nothing, and Bi's in Bi₂Se₃ by over half.", "Our tests had no ²H.", "The remaining notes are on the crystal's structure and ground state.", "In our tests on compounds of Rh, Ir, Pd, Pt or Au with oxygen or a halogen, the gap in r²SCAN+rVV10 was typically 30 to 50% narrower than HSE06's, which may itself be too wide."], "caution": "Some of these results are doubtful; see the notes after them.", "values": {"sites": {"Cs1": {"Vzz_1e21_V_per_m2": -1.71, "asymmetry": 0.25, "isotope": "133Cs", "quadrupole_coupling_size_MHz": 0.142, "highest_NQR_line_MHz": 0.03}, "Cs2": {"Vzz_1e21_V_per_m2": -1.33, "asymmetry": 0.75, "isotope": "133Cs", "quadrupole_coupling_size_MHz": 0.11, "highest_NQR_line_MHz": 0.022}, "Cs3": {"Vzz_1e21_V_per_m2": -1.27, "asymmetry": 0.89, "isotope": "133Cs", "quadrupole_coupling_size_MHz": 0.105, "highest_NQR_line_MHz": 0.021}, "Au1": {"Vzz_1e21_V_per_m2": 3.07, "asymmetry": 0.59, "Vzz_axis": "at 53° to its shortest bond (to Cs)", "isotope": "197Au", "quadrupole_coupling_size_MHz": 40.6, "highest_NQR_line_MHz": 21.5}, "Au2": {"Vzz_1e21_V_per_m2": 2.17, "asymmetry": 0.27, "Vzz_axis": "at 56° to its shortest bond (to Cs)", "isotope": "197Au", "quadrupole_coupling_size_MHz": 28.7, "highest_NQR_line_MHz": 14.5}, "H": {"Vzz_1e21_V_per_m2": -0.015, "asymmetry": 0.65, "isotope": "2H", "quadrupole_coupling_size_MHz": 0.001, "highest_NQR_line_MHz": 0.0009}, "Cl": {"Vzz_1e21_V_per_m2": 0.43, "asymmetry": 0.7, "isotope": "35Cl", "quadrupole_coupling_size_MHz": 0.842, "highest_NQR_line_MHz": 0.454}}}, "structure": {"cell": {"a": 21.196, "b": 4.805, "c": 9.763, "beta": 105.16}, "sites": [["Cs", "4i", 0.167, 0, 0.6023], ["Cs", "4i", 0.1739, 0, 0.0622], ["Cs", "4i", 0.4869, 0, 0.2491], ["Au", "2a", 0, 0, 0], ["Au", "4i", 0.3395, 0, 0.675], ["H", "4i", 0.3292, 0, 0.1647], ["Cl", "2c", 0, 0, 0.5]], "relaxed_in": "r²SCAN+rVV10", "starting_structure": "a calculated one from the Alexandria database"}, "ground_state": {"method": "r²SCAN+rVV10", "program": "dft", "energy_above_hull_meV_per_atom": 75, "magnetic_order": "none"}, "notes_on_the_results": {"notes": ["By Löwdin's projections in the DFT code, Au1's d orbitals hold 9.81 electrons, and dxy + dx²−y² − (dxz + dyz)/2 − dz² is +0.01, with z along the axis of Vzz; Au2's d orbitals hold 9.82 electrons, and dxy + dx²−y² − (dxz + dyz)/2 − dz² is +0.01, with z along the axis of Vzz. These counts move charge from anions to cations, so they compare only between sites with like neighbours, and to about 0.03 electron. A positive imbalance makes Vzz more positive, but uneven p orbitals, which aren't counted, often outweigh it.", "The gradient at Au1 and Au2 is less sure than the known error says. Those of linear gold(I) were 11 to 38% too small, and those of square-planar gold(III) up to 1.9 mm/s off, most of all where the measured one is near zero.", "Where the asymmetry is near 1, Vzz's sign and axis say little."]}, "run_times": {"this_property": ["r²SCAN+rVV10 single point with electric field gradients (12 atoms, 96 k-points): 52 s on 4 vCPUs (Intel Xeon).", "r²SCAN+rVV10 single point (12 atoms, 96 k-points): 27 s on 16 vCPUs (Intel Xeon).", "Together these used 11 vCPU-minutes."]}}